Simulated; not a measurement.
{"formula": "Cs2LiAgCl4", "space_group": "P4mm", "property": "spin–orbit splittings at the band edges", "method": {"name": "r²SCAN with spin–orbit coupling", "program": "dft", "known_error": "In our tests on 11 semiconductors with no atom heavier than tellurium, r²SCAN's split-off energies were typically 5% under the measured ones (in Carrier and Wei, arXiv:cond-mat/0403409), while its gaps are usually too narrow, and its spin splittings have had only one test against measurement (Sakano et al., arXiv:1205.3005)."}, "notes": ["The bands, and so the gap, were made self-consistent with spin–orbit coupling, with no atom moved.", "Coordinates of k are in the reciprocal axes of the conventional cell.", "The remaining notes are on the crystal's structure and ground state.", "r²SCAN+rVV10 puts Cu's and Ag's filled d levels too high, so such a compound's gap is typically 1 to 2 eV too narrow, and can close."], "structure": {"cell": {"a": 4.935, "c": 9.604}, "sites": [["Cs", "1a", 0, 0, 0], ["Cs", "1b", 0.5, 0.5, 0.4054], ["Li", "1a", 0, 0, 0.6051], ["Ag", "1b", 0.5, 0.5, 0.7947], ["Cl", "1a", 0, 0, 0.3632], ["Cl", "1b", 0.5, 0.5, 0.0549], ["Cl", "2c", 0.5, 0, 0.6838]], "relaxed_in": "r²SCAN+rVV10", "starting_structure": "a calculated one from the Open Quantum Materials Database"}, "values": {"r²SCAN_gap_without_the_coupling_eV": 3.31, "r²SCAN_gap_with_the_coupling_eV": 3.29, "valence_top_at": "near k = (0.49, 0.49, 0)", "conduction_bottom_at": "Γ", "valence_spin_splitting_meV": 4, "valence_spin_splitting_coefficient_α_eV_Å": 0.12, "conduction_spin_splitting_meV": 0, "conduction_spin_splitting_coefficient_α_eV_Å": "under 0.05"}, "ground_state": {"method": "r²SCAN+rVV10", "program": "dft", "energy_above_hull_meV_per_atom": 9, "magnetic_order": "none"}, "notes_on_the_results": {"notes": ["Without the coupling, neither edge is a threefold level that lies clear of the other bands, so no split-off energy is given.", "Spins at the valence edge: the band's two branches lie 4.3 meV apart. The edge lies 0.019 Å⁻¹ from M, where time reversal makes them meet, and under 1 meV higher than the band there. Near M they part by 2αk, with a linear coefficient α of 0.12 eV Å across [0 0 1] and next to nothing along it. The spins circle round the point at right angles to k, in Rashba's pattern. Their component along any one axis makes up at most 50% of their squared length, with each direction of k weighted by its splitting squared. Rashba's pattern makes up 100% of the spins' squared length, with the same weights.", "Spins at the conduction edge: the band's two branches lie within 1 meV of each other. Near Γ they have no splitting that is linear in k, or one with a coefficient under 0.05 eV Å."]}, "run_times": {"this_property": ["r²SCAN single point, 2 runs (8 atoms): 8 s (75 k-points) and 16 s (192 k-points) on 4 vCPUs (AMD EPYC).", "r²SCAN single point with band energies, 2 runs (8 atoms, 75 k-points): 5 s (bands at 7 k-points) and 10 s (bands at 45 k-points) on 4 vCPUs (AMD EPYC).", "r²SCAN+SOC single point with band energies (8 atoms, 75 k-points, with a search for the band edges over many further k-points): 30 s on 16 vCPUs (Intel Xeon).", "Together these used 11 vCPU-minutes."]}}